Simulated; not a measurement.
{"formula": "K2NaTaTe4", "space_group": "I-42m", "property": "electric field gradients and quadrupole couplings", "method": {"name": "r²SCAN+rVV10", "program": "dft", "known_error": "In our tests on 74 crystals, 83 quadrupole couplings of various elements lay typically 10% from the measured ones, and within 25% four times in five, though small ones can be far off."}, "notes": ["The gradients are for atoms at rest. Vzz is the tensor's principal value of largest size. A coupling is the size of eQVzz/h, for the isotope's tabulated quadrupole moment Q (Stone, IAEA, INDC(NDS)-0833, 2021).", "Spin–orbit coupling is left out, which can move the gradients at and beside Ta and Te. In our tests it moved some heavy elements' by next to nothing, and Bi's in Bi₂Se₃ by over half.", "The remaining notes are on the crystal's structure and ground state.", "The gap in r²SCAN+rVV10 is typically 20 to 30% too narrow, by our tests.", "With spin–orbit coupling a gap in r²SCAN+rVV10 is usually too narrow, so it needn't be nearer the real one than the gap without."], "values": {"sites": {"K": {"Vzz_1e21_V_per_m2": -1.74, "asymmetry": 0.63, "isotope": "39K", "quadrupole_coupling_size_MHz": 2.54, "highest_NQR_line_MHz": 1.35}, "Na": {"Vzz_1e21_V_per_m2": -0.79, "asymmetry": 0.0, "Vzz_axis": "along c", "isotope": "23Na", "quadrupole_coupling_size_MHz": 1.99, "highest_NQR_line_MHz": 0.996}, "Ta": {"Vzz_1e21_V_per_m2": -2.44, "asymmetry": 0.0, "isotope": "181Ta", "quadrupole_coupling_size_MHz": 187, "highest_NQR_line_MHz": 40.0}, "Te": {"Vzz_1e21_V_per_m2": 2.73, "asymmetry": 0.08}}}, "structure": {"cell": {"a": 8.551, "c": 7.748}, "sites": [["K", "4c", 0, 0.5, 0], ["Na", "2a", 0, 0, 0], ["Ta", "2b", 0, 0, 0.5], ["Te", "8i", 0.1753, 0.1753, 0.3003]], "relaxed_in": "r²SCAN+rVV10", "starting_structure": "a calculated one from the Alexandria database"}, "ground_state": {"method": "r²SCAN+rVV10", "program": "dft", "energy_above_hull_meV_per_atom": 16, "magnetic_order": "none"}, "run_times": {"this_property": ["r²SCAN+rVV10 single point with electric field gradients (8 atoms, 144 k-points): 28 s on 4 vCPUs (Intel Xeon)."]}}